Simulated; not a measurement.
{"formula": "ZrSeS", "space_group": "P2_1/m", "property": "relaxed structure and formation energy", "method": {"name": "r²SCAN+rVV10", "program": "dft", "known_error": "On layered crystals in our tests, it missed measured formation enthalpies by 0.08 eV per atom and volumes by 1.9% on average. Its competing phases and elements may have used any of our builds. Put on one zero, their energies agreed within 0.13 meV per atom in nine of ten, but about one magnetic run in fifty ended in another state."}, "notes": ["A learned potential took the relaxation's first steps, and DFT finished it. No distortion of lower symmetry was looked for, except any that an order of spins or orbitals brings, so the crystal may be unstable against one.", "The hull is built from a list of measured and predicted phases of these elements, in the same method. Most of those were relaxed by a learned potential and then loosely by DFT, which in a few left the potential's cell as it was.", "In our tests the cohesive energies of 22 transition metals missed by 0.4 eV per atom on average, and a compound carries its elements' errors in proportion.", "The formation energy is relative to ω-Zr (lower in r²SCAN+rVV10 than its usual form), trigonal Se and orthorhombic S₈."], "caution": "Some of these results are doubtful; see the notes after them.", "structure": {"cell": {"a": 6.459, "b": 3.732, "c": 6.075, "beta": 90.66}, "sites": [["Zr", "2e", 0.2452, 0.25, 0.0046], ["Se", "2e", 0.5866, 0.25, 0.2603], ["S", "2e", 0.9141, 0.25, 0.7647]], "relaxed_in": "r²SCAN+rVV10", "before_relaxation": {"source": "a calculated one from the Alexandria database", "space_group": "P2_1/m", "cell": {"a": 6.483, "b": 3.748, "c": 6.748, "beta": 92.1}, "sites": [["Zr", "2e", 0.2456, 0.25, 0.0023], ["Se", "2e", 0.5909, 0.25, 0.2402], ["S", "2e", 0.9065, 0.25, 0.788]]}}, "values": {"formation_energy_eV_per_atom": -1.681, "energy_above_hull_meV_per_atom": 2, "cohesive_energy_eV_per_atom": 5.6, "band_gap_eV": 0.86, "gap_is_direct": false, "least_direct_gap_eV": 1.08, "density_g_per_cm3": 4.59, "volume_Å3_per_atom": 24.4, "magnetic_order": "none", "dimensions_of_bonding": 2, "is_polar": false, "nearest_neighbours_Å": {"Zr–S": 2.56, "Zr–Se": 2.68}, "neighbours": {"Zr": "3 S (2 at 2.56 and 1 at 2.57 Å) and 3 Se (1 at 2.68 and 2 at 2.70 Å) [ZrS₃Se₃ octahedron, angles 87 to 94°]", "Se": "3 Zr (1 at 2.68 and 2 at 2.70 Å)", "S": "3 Zr (2 at 2.56 and 1 at 2.57 Å)"}, "shortest_distances_of_other_pairs_Å": {"Zr–Zr": 3.68}, "lowest_mixture_of_other_formulas": [{"formula": "ZrS2", "space_group": "P-3m1", "share_of_atoms": 0.5, "formation_energy_eV_per_atom": -1.796, "structure_is_from": "the Materials Project"}, {"formula": "ZrSe2", "space_group": "P-3m1", "share_of_atoms": 0.5, "formation_energy_eV_per_atom": -1.57, "structure_is_from": "the Materials Project"}], "energy_above_that_mixture_meV_per_atom": 2}, "measured": ["Measured on ZrSSe (P-3m1): band gap 1.46 eV (single crystal, n-type, approximate)."], "notes_on_the_results": {"notes": ["Through its 3 Se and 3 S, Zr shares edges with 6 Zr.", "The strongest bonds, judged by their lengths, form layers, and the shortest contact between those is Se–Se at 3.65 Å.", "Another structure of this formula, one from the Materials Project in space group P3m1, lies 1 meV per atom below the crystal, which counts as a tie, and has nearly the same volume.", "No moments survive from a start with parallel spins.", "The band gap is indirect, from a point near k = (0.13, 0, 0.01) to a point near k = (0.5, 0.47, −0.5). The least direct gap lies at Γ. Here k is in the reciprocal axes of the conventional cell.", "At its size, the gap in r²SCAN+rVV10 is typically 20 to 40% too narrow, by our tests, and can be under half the real one."]}, "run_times": {"relaxation_and_ground_state": ["The learned potential PET-MAD, first guess at the structure, which DFT may not use (6 atoms): 12 s on 4 vCPUs (AMD EPYC).", "r²SCAN+rVV10 single point, 2 runs (6 atoms): 8 s (54 k-points, spin-polarised) and 14 s (288 k-points) on 4 vCPUs (AMD EPYC).", "r²SCAN+rVV10 relaxation (6 atoms, 54 k-points, 8 steps): 13 s on 4 vCPUs (AMD EPYC).", "r²SCAN+rVV10 relaxation, 2 runs (6 atoms): 6 s (128 k-points, 6 steps) and 13 s (240 k-points, 5 steps) on 16 vCPUs.", "r²SCAN+rVV10 single point with band energies (6 atoms, 168 k-points, bands at 210 k-points): 6 s on 16 vCPUs (AMD EPYC).", "r²SCAN+rVV10 single point with band energies, 2 runs (6 atoms, 168 k-points): 7 s (bands at 9 k-points) and 12 s (bands at 29 k-points) on 4 vCPUs (AMD EPYC).", "Together these used 11 vCPU-minutes."]}}